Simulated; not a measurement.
{"series": "A free film of HfO2 with faces that come from the fluorite cube's {100}, 6 layers of cations thick, at its crystal's own lattice, with 1 × (H2O taken up) on each face of the cell", "what_changes": "the phase and its face", "about": "These values are gathered from the members' own records, and the series may have further members that aren't given here. A pair of members is compared in the methods that have both. The methods disagree on it if two put it in opposite orders, each by more than any stated margin, and it's otherwise too close to tell if one is within that margin. Signs are counted likewise. A percentage is null where the mean size is within the margin. Agreement between methods doesn't show that they're right.", "quantities": [{"quantity": "the mean surface energy of its two faces, against free H2O at 0 K, in J/m²", "methods_and_checks": ["Single points, in VASP unless another code is named, on r²SCAN+rVV10 structures that the learned potential PET-MAD searched, at 0 K with static nuclei. One-shot HSE06 is HSE06's energy and levels on r²SCAN+rVV10's orbitals, without self-consistency. r²SCAN+rVV10's adsorption energies of water, with no vibrations, against 10 heats measured on oxides' powders: 39% off on average (our mark is 25%), and 10 are too large in size; the changes between them are 59% off (mark 50%), and 26 of 33 go the right way. This missed our marks. r²SCAN+rVV10's adsorption energies of water and ammonia, with no vibrations, against 6 from thermal desorption off single faces of TiO2 and MgO: 24% off on average (our mark is 25%), and 5 are too large in size; the changes between them are 40% off (mark 50%), and 6 of 6 go the right way. This met our marks. r²SCAN+rVV10's surface energies with water, against 7 measured on powders: 62% off on average (our mark is 25%), and 0 are too large in size; the changes between them are 92% off (mark 50%), and 13 of 17 go the right way. This missed our marks. A search with twice the effort, from another seed, found a lower form, by over 0.02 J/m², in 3 of 34 films with an ending or moved ions that keep their phase. The largest gain was 0.09 J/m², or 8% of their mean surface energy. The records give the forms so found, but a film with no such start may have missed as much."], "members": [{"member": "antipolar orthorhombic (Pbca), (100)", "note": "The bare film that its change counts from is only metastable, 0.37 J/m² over one that has left the phase, in r²SCAN+rVV10.", "r²SCAN+rVV10": 1.072, "r²SCAN": 0.9, "PBEsol": 0.782, "LDA": 0.758, "one-shot HSE06": 0.846, "HSE06": 0.839}, {"member": "cubic (Fm-3m), (100)", "note": "It has left its phase, as it was cut, and its middle fits the monoclinic (P2₁/c) crystal."}, {"member": "monoclinic (P2₁/c), (001)", "r²SCAN+rVV10": 0.626, "r²SCAN": 0.476, "PBEsol": 0.425, "LDA": 0.391, "one-shot HSE06": 0.463, "HSE06": 0.458}, {"member": "monoclinic (P2₁/c), (010)", "r²SCAN+rVV10": 0.833, "r²SCAN": 0.685, "PBEsol": 0.623, "LDA": 0.597, "one-shot HSE06": 0.669, "HSE06": 0.665}, {"member": "monoclinic (P2₁/c), (100)", "r²SCAN+rVV10": 0.967, "r²SCAN": 0.814, "PBEsol": 0.711, "LDA": 0.703, "one-shot HSE06": 0.777, "HSE06": 0.771}, {"member": "non-polar orthorhombic (Pbcn), (001)", "r²SCAN+rVV10": 0.899, "r²SCAN": 0.753, "PBEsol": 0.664, "LDA": 0.651, "one-shot HSE06": 0.708, "HSE06": 0.703}, {"member": "non-polar orthorhombic (Pbcn), (010)", "note": "A film that we count as having left this phase is 0.27 J/m² lower in r²SCAN+rVV10. Any faces with which it leaves its phase are passed over, so its faces needn't be those that it has at other thicknesses.", "r²SCAN+rVV10": 0.706, "r²SCAN": 0.632, "PBEsol": 0.472, "LDA": 0.333, "one-shot HSE06": 0.679, "HSE06": 0.674}, {"member": "non-polar orthorhombic (Pbcn), (100)", "note": "It was cut through a plane of cations, which left at least one face grooved or stepped, with its outer plane only partly filled. Its layers here are equal groups of cations in order of their heights as cut, and one may span two planes. It lies on another cut of the crystal than the one that breaks the fewest bonds, on which it ended higher or left its phase. Like films may lie on either cut, and a difference between them can be mainly due to that. The bare film that its change counts from lies on another cut of the crystal, so that change includes rearranging the film from one cut to the other. The bare film that its change counts from is only metastable, 0.37 J/m² over one that has left the phase, in r²SCAN+rVV10.", "r²SCAN+rVV10": 0.959, "r²SCAN": 0.784, "PBEsol": 0.66, "LDA": 0.702, "one-shot HSE06": 0.688, "HSE06": 0.683}, {"member": "polar orthorhombic (Pca2₁), (001)", "note": "It has left its phase, as it was cut."}, {"member": "polar orthorhombic (Pca2₁), (010)", "note": "The bare film that its change counts from is only metastable, 0.44 J/m² over one that has left the phase, in r²SCAN+rVV10.", "r²SCAN+rVV10": 1.03, "r²SCAN": 0.866, "PBEsol": 0.748, "LDA": 0.723, "one-shot HSE06": 0.821, "HSE06": 0.814}, {"member": "polar orthorhombic (Pca2₁), (100)", "note": "The bare film that its change counts from is only metastable, 0.06 J/m² over one that has left the phase, in r²SCAN+rVV10.", "r²SCAN+rVV10": 0.597, "r²SCAN": 0.44, "PBEsol": 0.376, "LDA": 0.312, "one-shot HSE06": 0.423, "HSE06": 0.418}, {"member": "polar orthorhombic (Pmn2₁), (010)", "note": "The levels' k-mesh misses the film's lowest empty level, so its electron affinity and gap aren't given.", "r²SCAN+rVV10": 0.552, "r²SCAN": 0.406, "PBEsol": 0.353, "LDA": 0.316, "one-shot HSE06": 0.403, "HSE06": 0.4}, {"member": "polar orthorhombic (Pmn2₁), (101)", "note": "It has left its phase, as it was cut, and its middle fits the polar orthorhombic (Pca2₁) crystal."}, {"member": "tetragonal (P4₂/nmc), (001)", "note": "It has left its phase, as it was cut, and its middle fits the polar orthorhombic (Pca2₁) crystal. The bare film that its change counts from is only metastable, 0.19 J/m² over one that has left the phase, in r²SCAN+rVV10."}, {"member": "tetragonal (P4₂/nmc), (110)", "note": "A film that we count as having left this phase is 0.74 J/m² lower in r²SCAN+rVV10. Any faces with which it leaves its phase are passed over, so its faces needn't be those that it has at other thicknesses.", "r²SCAN+rVV10": 0.947, "r²SCAN": 0.779, "PBEsol": 0.72, "LDA": 0.71, "one-shot HSE06": 0.767, "HSE06": 0.763}], "agreement": {"margin": 0.02, "all methods": {"on_each_member's_sign": {"agree": 11, "disagree": 0}, "on_each_pair's_order": {"agree": 43, "disagree": 1, "too_close_to_tell": 11}}, "r²SCAN against r²SCAN+rVV10": {"on_each_member's_sign": {"agree": 11, "disagree": 0}, "on_each_pair's_order": {"agree": 52, "disagree": 0, "too_close_to_tell": 3}, "mean_difference": -0.15, "mean_absolute_difference_as_percent_of_the_mean_size": 18.0, "mean_absolute_difference_in_changes_between_members_as_percent_of_their_mean_size": 11.9}, "PBEsol against r²SCAN+rVV10": {"on_each_member's_sign": {"agree": 11, "disagree": 0}, "on_each_pair's_order": {"agree": 51, "disagree": 0, "too_close_to_tell": 4}, "mean_difference": -0.241, "mean_absolute_difference_as_percent_of_the_mean_size": 28.9, "mean_absolute_difference_in_changes_between_members_as_percent_of_their_mean_size": 19.2}, "LDA against r²SCAN+rVV10": {"on_each_member's_sign": {"agree": 11, "disagree": 0}, "on_each_pair's_order": {"agree": 47, "disagree": 1, "too_close_to_tell": 7}, "mean_difference": -0.272, "mean_absolute_difference_as_percent_of_the_mean_size": 32.6, "mean_absolute_difference_in_changes_between_members_as_percent_of_their_mean_size": 22.2}, "one-shot HSE06 against r²SCAN+rVV10": {"on_each_member's_sign": {"agree": 11, "disagree": 0}, "on_each_pair's_order": {"agree": 47, "disagree": 0, "too_close_to_tell": 8}, "mean_difference": -0.177, "mean_absolute_difference_as_percent_of_the_mean_size": 21.2, "mean_absolute_difference_in_changes_between_members_as_percent_of_their_mean_size": 29.1}, "HSE06 against r²SCAN+rVV10": {"on_each_member's_sign": {"agree": 11, "disagree": 0}, "on_each_pair's_order": {"agree": 47, "disagree": 0, "too_close_to_tell": 8}, "mean_difference": -0.182, "mean_absolute_difference_as_percent_of_the_mean_size": 21.8, "mean_absolute_difference_in_changes_between_members_as_percent_of_their_mean_size": 29.5}}}, {"quantity": "the film's energy over the compound's usual crystal, against free H2O at 0 K, in meV per cation", "methods_and_checks": ["Single points, in VASP unless another code is named, on r²SCAN+rVV10 structures that the learned potential PET-MAD searched, at 0 K with static nuclei. One-shot HSE06 is HSE06's energy and levels on r²SCAN+rVV10's orbitals, without self-consistency. r²SCAN+rVV10's adsorption energies of water, with no vibrations, against 10 heats measured on oxides' powders: 39% off on average (our mark is 25%), and 10 are too large in size; the changes between them are 59% off (mark 50%), and 26 of 33 go the right way. This missed our marks. r²SCAN+rVV10's adsorption energies of water and ammonia, with no vibrations, against 6 from thermal desorption off single faces of TiO2 and MgO: 24% off on average (our mark is 25%), and 5 are too large in size; the changes between them are 40% off (mark 50%), and 6 of 6 go the right way. This met our marks. r²SCAN+rVV10's surface energies with water, against 7 measured on powders: 62% off on average (our mark is 25%), and 0 are too large in size; the changes between them are 92% off (mark 50%), and 13 of 17 go the right way. This missed our marks. A search with twice the effort, from another seed, found a lower form, by over 0.02 J/m², in 3 of 34 films with an ending or moved ions that keep their phase. The largest gain was 0.09 J/m², or 8% of their mean surface energy. The records give the forms so found, but a film with no such start may have missed as much."], "members": [{"member": "antipolar orthorhombic (Pbca), (100)", "note": "The bare film that its change counts from is only metastable, 0.37 J/m² over one that has left the phase, in r²SCAN+rVV10.", "r²SCAN+rVV10": 317.1, "r²SCAN": 290.4, "PBEsol": 256.2, "LDA": 236.2, "one-shot HSE06": 288.5, "HSE06": 287.2}, {"member": "cubic (Fm-3m), (100)", "note": "It has left its phase, as it was cut, and its middle fits the monoclinic (P2₁/c) crystal.", "r²SCAN+rVV10": 210.0, "r²SCAN": 175.0, "PBEsol": 154.9, "LDA": 121.4, "one-shot HSE06": 167.1, "HSE06": 164.6}, {"member": "monoclinic (P2₁/c), (001)", "r²SCAN+rVV10": 171.7, "r²SCAN": 130.6, "PBEsol": 116.6, "LDA": 107.1, "one-shot HSE06": 126.9, "HSE06": 125.7}, {"member": "monoclinic (P2₁/c), (010)", "r²SCAN+rVV10": 228.4, "r²SCAN": 187.8, "PBEsol": 170.7, "LDA": 163.7, "one-shot HSE06": 183.5, "HSE06": 182.3}, {"member": "monoclinic (P2₁/c), (100)", "r²SCAN+rVV10": 273.6, "r²SCAN": 230.4, "PBEsol": 201.2, "LDA": 198.8, "one-shot HSE06": 219.8, "HSE06": 218.1}, {"member": "non-polar orthorhombic (Pbcn), (001)", "r²SCAN+rVV10": 381.9, "r²SCAN": 311.7, "PBEsol": 326.3, "LDA": 374.3, "one-shot HSE06": 271.4, "HSE06": 270.0}, {"member": "non-polar orthorhombic (Pbcn), (010)", "note": "A film that we count as having left this phase is 0.27 J/m² lower in r²SCAN+rVV10. Any faces with which it leaves its phase are passed over, so its faces needn't be those that it has at other thicknesses.", "r²SCAN+rVV10": 307.7, "r²SCAN": 260.3, "PBEsol": 258.4, "LDA": 273.2, "one-shot HSE06": 245.5, "HSE06": 244.4}, {"member": "non-polar orthorhombic (Pbcn), (100)", "note": "It was cut through a plane of cations, which left at least one face grooved or stepped, with its outer plane only partly filled. Its layers here are equal groups of cations in order of their heights as cut, and one may span two planes. It lies on another cut of the crystal than the one that breaks the fewest bonds, on which it ended higher or left its phase. Like films may lie on either cut, and a difference between them can be mainly due to that. The bare film that its change counts from lies on another cut of the crystal, so that change includes rearranging the film from one cut to the other. The bare film that its change counts from is only metastable, 0.37 J/m² over one that has left the phase, in r²SCAN+rVV10.", "r²SCAN+rVV10": 416.6, "r²SCAN": 334.9, "PBEsol": 337.0, "LDA": 401.8, "one-shot HSE06": 277.9, "HSE06": 276.5}, {"member": "polar orthorhombic (Pca2₁), (001)", "note": "It has left its phase, as it was cut.", "r²SCAN+rVV10": 232.6, "r²SCAN": 191.7, "PBEsol": 173.4, "LDA": 161.3, "one-shot HSE06": 185.1, "HSE06": 183.6}, {"member": "polar orthorhombic (Pca2₁), (010)", "note": "The bare film that its change counts from is only metastable, 0.44 J/m² over one that has left the phase, in r²SCAN+rVV10.", "r²SCAN+rVV10": 326.7, "r²SCAN": 298.9, "PBEsol": 264.8, "LDA": 246.4, "one-shot HSE06": 296.5, "HSE06": 295.2}, {"member": "polar orthorhombic (Pca2₁), (100)", "note": "The bare film that its change counts from is only metastable, 0.06 J/m² over one that has left the phase, in r²SCAN+rVV10.", "r²SCAN+rVV10": 201.7, "r²SCAN": 177.3, "PBEsol": 158.7, "LDA": 130.5, "one-shot HSE06": 183.0, "HSE06": 182.2}, {"member": "polar orthorhombic (Pmn2₁), (010)", "note": "The levels' k-mesh misses the film's lowest empty level, so its electron affinity and gap aren't given.", "r²SCAN+rVV10": 257.9, "r²SCAN": 233.9, "PBEsol": 210.0, "LDA": 185.7, "one-shot HSE06": 244.3, "HSE06": 243.0}, {"member": "polar orthorhombic (Pmn2₁), (101)", "note": "It has left its phase, as it was cut, and its middle fits the polar orthorhombic (Pca2₁) crystal.", "r²SCAN+rVV10": 239.0, "r²SCAN": 204.3, "PBEsol": 194.1, "LDA": 192.7, "one-shot HSE06": 208.6, "HSE06": 207.7}, {"member": "tetragonal (P4₂/nmc), (001)", "note": "It has left its phase, as it was cut, and its middle fits the polar orthorhombic (Pca2₁) crystal. The bare film that its change counts from is only metastable, 0.19 J/m² over one that has left the phase, in r²SCAN+rVV10.", "r²SCAN+rVV10": 201.8, "r²SCAN": 175.9, "PBEsol": 158.9, "LDA": 135.2, "one-shot HSE06": 182.9, "HSE06": 182.1}, {"member": "tetragonal (P4₂/nmc), (110)", "note": "A film that we count as having left this phase is 0.74 J/m² lower in r²SCAN+rVV10. Any faces with which it leaves its phase are passed over, so its faces needn't be those that it has at other thicknesses.", "r²SCAN+rVV10": 383.9, "r²SCAN": 358.2, "PBEsol": 329.5, "LDA": 306.6, "one-shot HSE06": 362.9, "HSE06": 361.1}], "agreement": {"margin": 3.0, "all methods": {"on_each_member's_sign": {"agree": 15, "disagree": 0}, "on_each_pair's_order": {"agree": 86, "disagree": 12, "too_close_to_tell": 7}}, "r²SCAN against r²SCAN+rVV10": {"on_each_member's_sign": {"agree": 15, "disagree": 0}, "on_each_pair's_order": {"agree": 99, "disagree": 2, "too_close_to_tell": 4}, "mean_difference": -39.3, "mean_absolute_difference_as_percent_of_the_mean_size": 14.2, "mean_absolute_difference_in_changes_between_members_as_percent_of_their_mean_size": 20.1}, "PBEsol against r²SCAN+rVV10": {"on_each_member's_sign": {"agree": 15, "disagree": 0}, "on_each_pair's_order": {"agree": 98, "disagree": 3, "too_close_to_tell": 4}, "mean_difference": -56.0, "mean_absolute_difference_as_percent_of_the_mean_size": 20.2, "mean_absolute_difference_in_changes_between_members_as_percent_of_their_mean_size": 13.1}, "LDA against r²SCAN+rVV10": {"on_each_member's_sign": {"agree": 15, "disagree": 0}, "on_each_pair's_order": {"agree": 97, "disagree": 5, "too_close_to_tell": 3}, "mean_difference": -61.0, "mean_absolute_difference_as_percent_of_the_mean_size": 22.1, "mean_absolute_difference_in_changes_between_members_as_percent_of_their_mean_size": 29.6}, "one-shot HSE06 against r²SCAN+rVV10": {"on_each_member's_sign": {"agree": 15, "disagree": 0}, "on_each_pair's_order": {"agree": 89, "disagree": 8, "too_close_to_tell": 8}, "mean_difference": -47.1, "mean_absolute_difference_as_percent_of_the_mean_size": 17.0, "mean_absolute_difference_in_changes_between_members_as_percent_of_their_mean_size": 40.5}, "HSE06 against r²SCAN+rVV10": {"on_each_member's_sign": {"agree": 15, "disagree": 0}, "on_each_pair's_order": {"agree": 89, "disagree": 8, "too_close_to_tell": 8}, "mean_difference": -48.5, "mean_absolute_difference_as_percent_of_the_mean_size": 17.5, "mean_absolute_difference_in_changes_between_members_as_percent_of_their_mean_size": 40.7}}}, {"quantity": "the film's gap, in eV", "methods_and_checks": ["Single points, in VASP unless another code is named, on r²SCAN+rVV10 structures that the learned potential PET-MAD searched, at 0 K with static nuclei. One-shot HSE06 is HSE06's energy and levels on r²SCAN+rVV10's orbitals, without self-consistency. The crystals' ionisation energies in HSE06, one-shot or self-consistent, against 9 from photoemission on oxides and GaN: 7% off on average (our mark is 10%), and 3 are too large in size; the changes between them are 71% off (mark 50%), and 24 of 27 go the right way. This missed our marks. A search with twice the effort, from another seed, found a lower form, by over 0.02 J/m², in 3 of 34 films with an ending or moved ions that keep their phase. The largest gain was 0.09 J/m², or 8% of their mean surface energy. The records give the forms so found, but a film with no such start may have missed as much. With hydrogen on the faces, the levels depend on which of several nearly tied arrangements is lowest. In 33 of our first 94 watered films with several forms, those within 0.1 eV of each other differed by over 0.5 eV in the vacuum's step, and by up to 1.9 eV, or 30% of an ionisation energy. One-shot gaps are wider than self-consistent ones by 10% in TiO2, 32% in CeO2, and within 5% of them in our other compounds that had both."], "members": [{"member": "antipolar orthorhombic (Pbca), (100)", "note": "The bare film that its change counts from is only metastable, 0.37 J/m² over one that has left the phase, in r²SCAN+rVV10.", "r²SCAN+rVV10": 4.76, "one-shot HSE06": 6.04, "HSE06": 5.92}, {"member": "cubic (Fm-3m), (100)", "note": "It has left its phase, as it was cut, and its middle fits the monoclinic (P2₁/c) crystal.", "r²SCAN+rVV10": 4.61, "one-shot HSE06": 5.84, "HSE06": 5.73}, {"member": "monoclinic (P2₁/c), (001)", "r²SCAN+rVV10": 4.66, "one-shot HSE06": 5.9, "HSE06": 5.79}, {"member": "monoclinic (P2₁/c), (010)", "r²SCAN+rVV10": 4.74, "one-shot HSE06": 5.97, "HSE06": 5.87}, {"member": "monoclinic (P2₁/c), (100)", "r²SCAN+rVV10": 4.68, "one-shot HSE06": 5.9, "HSE06": 5.8}, {"member": "non-polar orthorhombic (Pbcn), (001)", "r²SCAN+rVV10": 4.88, "one-shot HSE06": 6.08, "HSE06": 5.97}, {"member": "non-polar orthorhombic (Pbcn), (010)", "note": "A film that we count as having left this phase is 0.27 J/m² lower in r²SCAN+rVV10. Any faces with which it leaves its phase are passed over, so its faces needn't be those that it has at other thicknesses.", "r²SCAN+rVV10": 4.78, "one-shot HSE06": 6.04, "HSE06": 5.91}, {"member": "non-polar orthorhombic (Pbcn), (100)", "note": "It was cut through a plane of cations, which left at least one face grooved or stepped, with its outer plane only partly filled. Its layers here are equal groups of cations in order of their heights as cut, and one may span two planes. It lies on another cut of the crystal than the one that breaks the fewest bonds, on which it ended higher or left its phase. Like films may lie on either cut, and a difference between them can be mainly due to that. The bare film that its change counts from lies on another cut of the crystal, so that change includes rearranging the film from one cut to the other. The bare film that its change counts from is only metastable, 0.37 J/m² over one that has left the phase, in r²SCAN+rVV10.", "r²SCAN+rVV10": 5.37, "one-shot HSE06": 6.61, "HSE06": 6.49}, {"member": "polar orthorhombic (Pca2₁), (001)", "note": "It has left its phase, as it was cut.", "r²SCAN+rVV10": 4.62, "one-shot HSE06": 5.89, "HSE06": 5.78}, {"member": "polar orthorhombic (Pca2₁), (010)", "note": "The bare film that its change counts from is only metastable, 0.44 J/m² over one that has left the phase, in r²SCAN+rVV10.", "r²SCAN+rVV10": 4.85, "one-shot HSE06": 6.13, "HSE06": 6.02}, {"member": "polar orthorhombic (Pca2₁), (100)", "note": "The bare film that its change counts from is only metastable, 0.06 J/m² over one that has left the phase, in r²SCAN+rVV10.", "r²SCAN+rVV10": 4.89, "one-shot HSE06": 6.17, "HSE06": 6.05}, {"member": "polar orthorhombic (Pmn2₁), (010)", "note": "The levels' k-mesh misses the film's lowest empty level, so its electron affinity and gap aren't given."}, {"member": "polar orthorhombic (Pmn2₁), (101)", "note": "It has left its phase, as it was cut, and its middle fits the polar orthorhombic (Pca2₁) crystal.", "r²SCAN+rVV10": 4.76, "one-shot HSE06": 6.04, "HSE06": 5.92}, {"member": "tetragonal (P4₂/nmc), (001)", "note": "It has left its phase, as it was cut, and its middle fits the polar orthorhombic (Pca2₁) crystal. The bare film that its change counts from is only metastable, 0.19 J/m² over one that has left the phase, in r²SCAN+rVV10.", "r²SCAN+rVV10": 4.88, "one-shot HSE06": 6.15, "HSE06": 6.03}, {"member": "tetragonal (P4₂/nmc), (110)", "note": "A film that we count as having left this phase is 0.74 J/m² lower in r²SCAN+rVV10. Any faces with which it leaves its phase are passed over, so its faces needn't be those that it has at other thicknesses.", "r²SCAN+rVV10": 4.61, "one-shot HSE06": 5.85, "HSE06": 5.71}], "agreement": {"margin": 0.05, "all methods": {"on_each_member's_sign": {"agree": 14, "disagree": 0}, "on_each_pair's_order": {"agree": 67, "disagree": 0, "too_close_to_tell": 24}}, "one-shot HSE06 against r²SCAN+rVV10": {"on_each_member's_sign": {"agree": 14, "disagree": 0}, "on_each_pair's_order": {"agree": 67, "disagree": 0, "too_close_to_tell": 24}, "mean_difference": 1.25, "mean_absolute_difference_as_percent_of_the_mean_size": 26.1, "mean_absolute_difference_in_changes_between_members_as_percent_of_their_mean_size": 15.5}, "HSE06 against r²SCAN+rVV10": {"on_each_member's_sign": {"agree": 14, "disagree": 0}, "on_each_pair's_order": {"agree": 69, "disagree": 0, "too_close_to_tell": 22}, "mean_difference": 1.14, "mean_absolute_difference_as_percent_of_the_mean_size": 23.7, "mean_absolute_difference_in_changes_between_members_as_percent_of_their_mean_size": 14.6}}}, {"quantity": "the crystal's ionisation energy through the film's faces, as their mean, in eV", "methods_and_checks": ["Single points, in VASP unless another code is named, on r²SCAN+rVV10 structures that the learned potential PET-MAD searched, at 0 K with static nuclei. One-shot HSE06 is HSE06's energy and levels on r²SCAN+rVV10's orbitals, without self-consistency. The crystals' ionisation energies in HSE06, one-shot or self-consistent, against 9 from photoemission on oxides and GaN: 7% off on average (our mark is 10%), and 3 are too large in size; the changes between them are 71% off (mark 50%), and 24 of 27 go the right way. This missed our marks. A search with twice the effort, from another seed, found a lower form, by over 0.02 J/m², in 3 of 34 films with an ending or moved ions that keep their phase. The largest gain was 0.09 J/m², or 8% of their mean surface energy. The records give the forms so found, but a film with no such start may have missed as much. With hydrogen on the faces, the levels depend on which of several nearly tied arrangements is lowest. In 33 of our first 94 watered films with several forms, those within 0.1 eV of each other differed by over 0.5 eV in the vacuum's step, and by up to 1.9 eV, or 30% of an ionisation energy. One-shot gaps are wider than self-consistent ones by 10% in TiO2, 32% in CeO2, and within 5% of them in our other compounds that had both."], "members": [{"member": "antipolar orthorhombic (Pbca), (100)", "note": "The bare film that its change counts from is only metastable, 0.37 J/m² over one that has left the phase, in r²SCAN+rVV10.", "r²SCAN+rVV10": 7.07, "one-shot HSE06": 7.84, "HSE06": 7.87}, {"member": "cubic (Fm-3m), (100)", "note": "It has left its phase, as it was cut, and its middle fits the monoclinic (P2₁/c) crystal."}, {"member": "monoclinic (P2₁/c), (001)", "r²SCAN+rVV10": 7.11, "one-shot HSE06": 7.85, "HSE06": 7.84}, {"member": "monoclinic (P2₁/c), (010)", "r²SCAN+rVV10": 6.97, "one-shot HSE06": 7.7, "HSE06": 7.7}, {"member": "monoclinic (P2₁/c), (100)", "r²SCAN+rVV10": 6.93, "one-shot HSE06": 7.67, "HSE06": 7.7}, {"member": "non-polar orthorhombic (Pbcn), (001)", "r²SCAN+rVV10": 6.75, "one-shot HSE06": 7.5, "HSE06": 7.52}, {"member": "non-polar orthorhombic (Pbcn), (010)", "note": "A film that we count as having left this phase is 0.27 J/m² lower in r²SCAN+rVV10. Any faces with which it leaves its phase are passed over, so its faces needn't be those that it has at other thicknesses.", "r²SCAN+rVV10": 7.35, "one-shot HSE06": 8.09, "HSE06": 8.08}, {"member": "non-polar orthorhombic (Pbcn), (100)", "note": "It was cut through a plane of cations, which left at least one face grooved or stepped, with its outer plane only partly filled. Its layers here are equal groups of cations in order of their heights as cut, and one may span two planes. It lies on another cut of the crystal than the one that breaks the fewest bonds, on which it ended higher or left its phase. Like films may lie on either cut, and a difference between them can be mainly due to that. The bare film that its change counts from lies on another cut of the crystal, so that change includes rearranging the film from one cut to the other. The bare film that its change counts from is only metastable, 0.37 J/m² over one that has left the phase, in r²SCAN+rVV10.", "r²SCAN+rVV10": 6.75, "one-shot HSE06": 7.49, "HSE06": 7.53}, {"member": "polar orthorhombic (Pca2₁), (001)", "note": "It has left its phase, as it was cut."}, {"member": "polar orthorhombic (Pca2₁), (010)", "note": "The bare film that its change counts from is only metastable, 0.44 J/m² over one that has left the phase, in r²SCAN+rVV10.", "r²SCAN+rVV10": 6.97, "one-shot HSE06": 7.72, "HSE06": 7.76}, {"member": "polar orthorhombic (Pca2₁), (100)", "note": "The bare film that its change counts from is only metastable, 0.06 J/m² over one that has left the phase, in r²SCAN+rVV10.", "r²SCAN+rVV10": 7.23, "one-shot HSE06": 7.98, "HSE06": 7.98}, {"member": "polar orthorhombic (Pmn2₁), (010)", "note": "The levels' k-mesh misses the film's lowest empty level, so its electron affinity and gap aren't given.", "r²SCAN+rVV10": 6.8, "one-shot HSE06": 7.56, "HSE06": 7.54}, {"member": "polar orthorhombic (Pmn2₁), (101)", "note": "It has left its phase, as it was cut, and its middle fits the polar orthorhombic (Pca2₁) crystal."}, {"member": "tetragonal (P4₂/nmc), (001)", "note": "It has left its phase, as it was cut, and its middle fits the polar orthorhombic (Pca2₁) crystal. The bare film that its change counts from is only metastable, 0.19 J/m² over one that has left the phase, in r²SCAN+rVV10."}, {"member": "tetragonal (P4₂/nmc), (110)", "note": "A film that we count as having left this phase is 0.74 J/m² lower in r²SCAN+rVV10. Any faces with which it leaves its phase are passed over, so its faces needn't be those that it has at other thicknesses.", "r²SCAN+rVV10": 7.32, "one-shot HSE06": 8.03, "HSE06": 8.05}], "agreement": {"margin": 0.05, "all methods": {"on_each_member's_sign": {"agree": 11, "disagree": 0}, "on_each_pair's_order": {"agree": 46, "disagree": 0, "too_close_to_tell": 9}}, "one-shot HSE06 against r²SCAN+rVV10": {"on_each_member's_sign": {"agree": 11, "disagree": 0}, "on_each_pair's_order": {"agree": 46, "disagree": 0, "too_close_to_tell": 9}, "mean_difference": 0.744, "mean_absolute_difference_as_percent_of_the_mean_size": 10.6, "mean_absolute_difference_in_changes_between_members_as_percent_of_their_mean_size": 6.8}, "HSE06 against r²SCAN+rVV10": {"on_each_member's_sign": {"agree": 11, "disagree": 0}, "on_each_pair's_order": {"agree": 47, "disagree": 0, "too_close_to_tell": 8}, "mean_difference": 0.756, "mean_absolute_difference_as_percent_of_the_mean_size": 10.8, "mean_absolute_difference_in_changes_between_members_as_percent_of_their_mean_size": 12.1}}}, {"quantity": "the energy of the change from the bare film, against free H2O at 0 K, in eV for each (H2O taken up)", "methods_and_checks": ["Single points, in VASP unless another code is named, on r²SCAN+rVV10 structures that the learned potential PET-MAD searched, at 0 K with static nuclei. One-shot HSE06 is HSE06's energy and levels on r²SCAN+rVV10's orbitals, without self-consistency. r²SCAN+rVV10's adsorption energies of water, with no vibrations, against 10 heats measured on oxides' powders: 39% off on average (our mark is 25%), and 10 are too large in size; the changes between them are 59% off (mark 50%), and 26 of 33 go the right way. This missed our marks. r²SCAN+rVV10's adsorption energies of water and ammonia, with no vibrations, against 6 from thermal desorption off single faces of TiO2 and MgO: 24% off on average (our mark is 25%), and 5 are too large in size; the changes between them are 40% off (mark 50%), and 6 of 6 go the right way. This met our marks. r²SCAN+rVV10's surface energies with water, against 7 measured on powders: 62% off on average (our mark is 25%), and 0 are too large in size; the changes between them are 92% off (mark 50%), and 13 of 17 go the right way. This missed our marks. A search with twice the effort, from another seed, found a lower form, by over 0.02 J/m², in 3 of 34 films with an ending or moved ions that keep their phase. The largest gain was 0.09 J/m², or 8% of their mean surface energy. The records give the forms so found, but a film with no such start may have missed as much."], "members": [{"member": "antipolar orthorhombic (Pbca), (100)", "note": "The bare film that its change counts from is only metastable, 0.37 J/m² over one that has left the phase, in r²SCAN+rVV10.", "r²SCAN+rVV10": -2.132, "r²SCAN": -1.989, "PBEsol": -1.914, "LDA": -2.315, "one-shot HSE06": -1.824, "HSE06": -1.826}, {"member": "cubic (Fm-3m), (100)", "note": "It has left its phase, as it was cut, and its middle fits the monoclinic (P2₁/c) crystal.", "r²SCAN+rVV10": -4.664, "r²SCAN": -4.599, "PBEsol": -4.271, "LDA": -4.628, "one-shot HSE06": -4.408, "HSE06": -4.405}, {"member": "monoclinic (P2₁/c), (001)", "r²SCAN+rVV10": -2.316, "r²SCAN": -2.125, "PBEsol": -2.097, "LDA": -2.629, "one-shot HSE06": -1.899, "HSE06": -1.898}, {"member": "monoclinic (P2₁/c), (010)", "r²SCAN+rVV10": -1.583, "r²SCAN": -1.444, "PBEsol": -1.407, "LDA": -1.867, "one-shot HSE06": -1.255, "HSE06": -1.26}, {"member": "monoclinic (P2₁/c), (100)", "r²SCAN+rVV10": -2.097, "r²SCAN": -1.954, "PBEsol": -1.875, "LDA": -2.262, "one-shot HSE06": -1.781, "HSE06": -1.785}, {"member": "non-polar orthorhombic (Pbcn), (001)", "r²SCAN+rVV10": -1.957, "r²SCAN": -1.821, "PBEsol": -1.751, "LDA": -2.125, "one-shot HSE06": -1.646, "HSE06": -1.646}, {"member": "non-polar orthorhombic (Pbcn), (010)", "note": "A film that we count as having left this phase is 0.27 J/m² lower in r²SCAN+rVV10. Any faces with which it leaves its phase are passed over, so its faces needn't be those that it has at other thicknesses.", "r²SCAN+rVV10": -1.65, "r²SCAN": -1.432, "PBEsol": -1.508, "LDA": -2.054, "one-shot HSE06": -1.172, "HSE06": -1.174}, {"member": "non-polar orthorhombic (Pbcn), (100)", "note": "It was cut through a plane of cations, which left at least one face grooved or stepped, with its outer plane only partly filled. Its layers here are equal groups of cations in order of their heights as cut, and one may span two planes. It lies on another cut of the crystal than the one that breaks the fewest bonds, on which it ended higher or left its phase. Like films may lie on either cut, and a difference between them can be mainly due to that. The bare film that its change counts from lies on another cut of the crystal, so that change includes rearranging the film from one cut to the other. The bare film that its change counts from is only metastable, 0.37 J/m² over one that has left the phase, in r²SCAN+rVV10.", "r²SCAN+rVV10": -2.574, "r²SCAN": -2.47, "PBEsol": -2.357, "LDA": -2.64, "one-shot HSE06": -2.338, "HSE06": -2.332}, {"member": "polar orthorhombic (Pca2₁), (010)", "note": "The bare film that its change counts from is only metastable, 0.44 J/m² over one that has left the phase, in r²SCAN+rVV10.", "r²SCAN+rVV10": -2.136, "r²SCAN": -1.994, "PBEsol": -1.918, "LDA": -2.314, "one-shot HSE06": -1.829, "HSE06": -1.831}, {"member": "polar orthorhombic (Pca2₁), (100)", "note": "The bare film that its change counts from is only metastable, 0.06 J/m² over one that has left the phase, in r²SCAN+rVV10.", "r²SCAN+rVV10": -2.191, "r²SCAN": -1.99, "PBEsol": -1.983, "LDA": -2.524, "one-shot HSE06": -1.748, "HSE06": -1.746}, {"member": "polar orthorhombic (Pmn2₁), (010)", "note": "The levels' k-mesh misses the film's lowest empty level, so its electron affinity and gap aren't given.", "r²SCAN+rVV10": -1.226, "r²SCAN": -1.022, "PBEsol": -1.04, "LDA": -1.554, "one-shot HSE06": -0.762, "HSE06": -0.765}, {"member": "tetragonal (P4₂/nmc), (001)", "note": "It has left its phase, as it was cut, and its middle fits the polar orthorhombic (Pca2₁) crystal. The bare film that its change counts from is only metastable, 0.19 J/m² over one that has left the phase, in r²SCAN+rVV10.", "r²SCAN+rVV10": -2.372, "r²SCAN": -2.187, "PBEsol": -2.146, "LDA": -2.65, "one-shot HSE06": -1.95, "HSE06": -1.945}, {"member": "tetragonal (P4₂/nmc), (110)", "note": "A film that we count as having left this phase is 0.74 J/m² lower in r²SCAN+rVV10. Any faces with which it leaves its phase are passed over, so its faces needn't be those that it has at other thicknesses.", "r²SCAN+rVV10": -2.173, "r²SCAN": -1.982, "PBEsol": -1.955, "LDA": -2.506, "one-shot HSE06": -1.784, "HSE06": -1.784}], "agreement": {"margin": 0.03, "all methods": {"on_each_member's_sign": {"agree": 13, "disagree": 0}, "on_each_pair's_order": {"agree": 66, "disagree": 6, "too_close_to_tell": 6}}, "r²SCAN against r²SCAN+rVV10": {"on_each_member's_sign": {"agree": 13, "disagree": 0}, "on_each_pair's_order": {"agree": 70, "disagree": 0, "too_close_to_tell": 8}, "mean_difference": 0.159, "mean_absolute_difference_as_percent_of_the_mean_size": 7.1, "mean_absolute_difference_in_changes_between_members_as_percent_of_their_mean_size": 6.6}, "PBEsol against r²SCAN+rVV10": {"on_each_member's_sign": {"agree": 13, "disagree": 0}, "on_each_pair's_order": {"agree": 76, "disagree": 0, "too_close_to_tell": 2}, "mean_difference": 0.219, "mean_absolute_difference_as_percent_of_the_mean_size": 9.8, "mean_absolute_difference_in_changes_between_members_as_percent_of_their_mean_size": 6.6}, "LDA against r²SCAN+rVV10": {"on_each_member's_sign": {"agree": 13, "disagree": 0}, "on_each_pair's_order": {"agree": 73, "disagree": 0, "too_close_to_tell": 5}, "mean_difference": -0.231, "mean_absolute_difference_as_percent_of_the_mean_size": 10.6, "mean_absolute_difference_in_changes_between_members_as_percent_of_their_mean_size": 18.5}, "one-shot HSE06 against r²SCAN+rVV10": {"on_each_member's_sign": {"agree": 13, "disagree": 0}, "on_each_pair's_order": {"agree": 69, "disagree": 6, "too_close_to_tell": 3}, "mean_difference": 0.36, "mean_absolute_difference_as_percent_of_the_mean_size": 16.1, "mean_absolute_difference_in_changes_between_members_as_percent_of_their_mean_size": 12.3}, "HSE06 against r²SCAN+rVV10": {"on_each_member's_sign": {"agree": 13, "disagree": 0}, "on_each_pair's_order": {"agree": 69, "disagree": 6, "too_close_to_tell": 3}, "mean_difference": 0.36, "mean_absolute_difference_as_percent_of_the_mean_size": 16.1, "mean_absolute_difference_in_changes_between_members_as_percent_of_their_mean_size": 12.2}}}, {"quantity": "the mean surface stress, in N/m", "methods_and_checks": ["Single points, in VASP unless another code is named, on r²SCAN+rVV10 structures that the learned potential PET-MAD searched, at 0 K with static nuclei. One-shot HSE06 is HSE06's energy and levels on r²SCAN+rVV10's orbitals, without self-consistency. It hasn't been checked against measurements. A search with twice the effort, from another seed, found a lower form, by over 0.02 J/m², in 3 of 34 films with an ending or moved ions that keep their phase. The largest gain was 0.09 J/m², or 8% of their mean surface energy. The records give the forms so found, but a film with no such start may have missed as much."], "members": [{"member": "antipolar orthorhombic (Pbca), (100)", "note": "The bare film that its change counts from is only metastable, 0.37 J/m² over one that has left the phase, in r²SCAN+rVV10.", "r²SCAN+rVV10": -1.3}, {"member": "cubic (Fm-3m), (100)", "note": "It has left its phase, as it was cut, and its middle fits the monoclinic (P2₁/c) crystal."}, {"member": "monoclinic (P2₁/c), (001)", "r²SCAN+rVV10": 0.98}, {"member": "monoclinic (P2₁/c), (010)", "r²SCAN+rVV10": 0.88}, {"member": "monoclinic (P2₁/c), (100)", "r²SCAN+rVV10": 0.44}, {"member": "non-polar orthorhombic (Pbcn), (001)", "r²SCAN+rVV10": 0.11}, {"member": "non-polar orthorhombic (Pbcn), (010)", "note": "A film that we count as having left this phase is 0.27 J/m² lower in r²SCAN+rVV10. Any faces with which it leaves its phase are passed over, so its faces needn't be those that it has at other thicknesses.", "r²SCAN+rVV10": 0.79}, {"member": "non-polar orthorhombic (Pbcn), (100)", "note": "It was cut through a plane of cations, which left at least one face grooved or stepped, with its outer plane only partly filled. Its layers here are equal groups of cations in order of their heights as cut, and one may span two planes. It lies on another cut of the crystal than the one that breaks the fewest bonds, on which it ended higher or left its phase. Like films may lie on either cut, and a difference between them can be mainly due to that. The bare film that its change counts from lies on another cut of the crystal, so that change includes rearranging the film from one cut to the other. The bare film that its change counts from is only metastable, 0.37 J/m² over one that has left the phase, in r²SCAN+rVV10.", "r²SCAN+rVV10": -0.35}, {"member": "polar orthorhombic (Pca2₁), (001)", "note": "It has left its phase, as it was cut."}, {"member": "polar orthorhombic (Pca2₁), (010)", "note": "The bare film that its change counts from is only metastable, 0.44 J/m² over one that has left the phase, in r²SCAN+rVV10.", "r²SCAN+rVV10": -1.04}, {"member": "polar orthorhombic (Pca2₁), (100)", "note": "The bare film that its change counts from is only metastable, 0.06 J/m² over one that has left the phase, in r²SCAN+rVV10.", "r²SCAN+rVV10": -0.81}, {"member": "polar orthorhombic (Pmn2₁), (010)", "note": "The levels' k-mesh misses the film's lowest empty level, so its electron affinity and gap aren't given.", "r²SCAN+rVV10": 1.62}, {"member": "polar orthorhombic (Pmn2₁), (101)", "note": "It has left its phase, as it was cut, and its middle fits the polar orthorhombic (Pca2₁) crystal."}, {"member": "tetragonal (P4₂/nmc), (001)", "note": "It has left its phase, as it was cut, and its middle fits the polar orthorhombic (Pca2₁) crystal. The bare film that its change counts from is only metastable, 0.19 J/m² over one that has left the phase, in r²SCAN+rVV10."}, {"member": "tetragonal (P4₂/nmc), (110)", "note": "A film that we count as having left this phase is 0.74 J/m² lower in r²SCAN+rVV10. Any faces with which it leaves its phase are passed over, so its faces needn't be those that it has at other thicknesses.", "r²SCAN+rVV10": 1.24}]}, {"quantity": "the vacuum's level beside the polarisation's negative face, over that beside its positive one, in eV", "methods_and_checks": ["Single points, in VASP unless another code is named, on r²SCAN+rVV10 structures that the learned potential PET-MAD searched, at 0 K with static nuclei. One-shot HSE06 is HSE06's energy and levels on r²SCAN+rVV10's orbitals, without self-consistency. It hasn't been checked against measurements. A search with twice the effort, from another seed, found a lower form, by over 0.02 J/m², in 3 of 34 films with an ending or moved ions that keep their phase. The largest gain was 0.09 J/m², or 8% of their mean surface energy. The records give the forms so found, but a film with no such start may have missed as much. With hydrogen on the faces, the levels depend on which of several nearly tied arrangements is lowest. In 33 of our first 94 watered films with several forms, those within 0.1 eV of each other differed by over 0.5 eV in the vacuum's step, and by up to 1.9 eV, or 30% of an ionisation energy."], "members": [{"member": "polar orthorhombic (Pca2₁), (001)", "note": "It has left its phase, as it was cut.", "r²SCAN+rVV10": 0.47, "r²SCAN": 0.47, "PBEsol": 0.45, "LDA": 0.46}, {"member": "polar orthorhombic (Pmn2₁), (101)", "note": "It has left its phase, as it was cut, and its middle fits the polar orthorhombic (Pca2₁) crystal.", "r²SCAN+rVV10": 0.33, "r²SCAN": 0.33, "PBEsol": 0.32, "LDA": 0.32}], "agreement": {"margin": 0.05, "all methods": {"on_each_member's_sign": {"agree": 2, "disagree": 0}, "on_each_pair's_order": {"agree": 1, "disagree": 0}}, "r²SCAN against r²SCAN+rVV10": {"on_each_member's_sign": {"agree": 2, "disagree": 0}, "on_each_pair's_order": {"agree": 1, "disagree": 0}, "mean_difference": 0.0, "mean_absolute_difference_as_percent_of_the_mean_size": 0.0, "mean_absolute_difference_in_changes_between_members_as_percent_of_their_mean_size": 0.0}, "PBEsol against r²SCAN+rVV10": {"on_each_member's_sign": {"agree": 2, "disagree": 0}, "on_each_pair's_order": {"agree": 1, "disagree": 0}, "mean_difference": -0.015, "mean_absolute_difference_as_percent_of_the_mean_size": 3.7, "mean_absolute_difference_in_changes_between_members_as_percent_of_their_mean_size": 7.1}, "LDA against r²SCAN+rVV10": {"on_each_member's_sign": {"agree": 2, "disagree": 0}, "on_each_pair's_order": {"agree": 1, "disagree": 0}, "mean_difference": -0.01, "mean_absolute_difference_as_percent_of_the_mean_size": 2.5, "mean_absolute_difference_in_changes_between_members_as_percent_of_their_mean_size": 0.0}}}, {"quantity": "the polar shift in the film's middle, as a percentage of the crystal's", "methods_and_checks": ["Single points, in VASP unless another code is named, on r²SCAN+rVV10 structures that the learned potential PET-MAD searched, at 0 K with static nuclei. One-shot HSE06 is HSE06's energy and levels on r²SCAN+rVV10's orbitals, without self-consistency. It hasn't been checked against measurements. A search with twice the effort, from another seed, found a lower form, by over 0.02 J/m², in 3 of 34 films with an ending or moved ions that keep their phase. The largest gain was 0.09 J/m², or 8% of their mean surface energy. The records give the forms so found, but a film with no such start may have missed as much. With hydrogen on the faces, the levels depend on which of several nearly tied arrangements is lowest. In 33 of our first 94 watered films with several forms, those within 0.1 eV of each other differed by over 0.5 eV in the vacuum's step, and by up to 1.9 eV, or 30% of an ionisation energy."], "members": [{"member": "polar orthorhombic (Pca2₁), (001)", "note": "It has left its phase, as it was cut."}, {"member": "polar orthorhombic (Pca2₁), (010)", "note": "The bare film that its change counts from is only metastable, 0.44 J/m² over one that has left the phase, in r²SCAN+rVV10.", "r²SCAN+rVV10": 103.0}, {"member": "polar orthorhombic (Pca2₁), (100)", "note": "The bare film that its change counts from is only metastable, 0.06 J/m² over one that has left the phase, in r²SCAN+rVV10.", "r²SCAN+rVV10": 97.0}, {"member": "polar orthorhombic (Pmn2₁), (010)", "note": "The levels' k-mesh misses the film's lowest empty level, so its electron affinity and gap aren't given.", "r²SCAN+rVV10": 99.0}, {"member": "polar orthorhombic (Pmn2₁), (101)", "note": "It has left its phase, as it was cut, and its middle fits the polar orthorhombic (Pca2₁) crystal."}]}]}